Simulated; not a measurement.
{"formula": "GdWB4", "space_group": "Pbam", "property": "band gap and magnetic moments under pressure", "method": {"name": "r²SCAN, from cells of slightly less and more volume with the shape and atoms relaxed, at 0 K", "program": "dft", "known_error": "In our tests of r²SCAN on nine mostly stiff crystals without moments, the gap's dE/d ln V was on average 1.0 eV from the measured one and its dE/dP 7 meV per GPa, though a soft crystal's error per GPa can be many times that, and those tests say nothing of a magnet's slopes."}, "notes": ["The slopes leave out spin–orbit coupling, which can change them.", "The remaining notes are on the crystal's structure and ground state.", "In an intermetallic compound, boride, carbide or silicide of a transition metal, the gap in r²SCAN can be too wide as well as too narrow.", "r²SCAN can choose the wrong magnetic order, or give one to a crystal that really has none."], "caution": "Some of these results are doubtful; see the notes after them.", "values": {"gap_slope_with_pressure_meV_per_GPa": -6.2, "gap_slope_with_log_volume_eV": 1.39, "least_direct_gap_slope_with_log_volume_eV": 0.16, "log_moment_slope_with_log_volume": 0.03, "hydrostatic_bulk_modulus_GPa": 225}, "structure": {"cell": {"a": 6.051, "b": 11.701, "c": 3.639}, "sites": [["Gd", "4g", 0.1267, 0.1497, 0], ["W", "4g", 0.1291, 0.4163, 0], ["B", "4h", 0.0244, 0.6923, 0.5], ["B", "4h", 0.1133, 0.5469, 0.5], ["B", "4h", 0.135, 0.9679, 0.5], ["B", "4h", 0.2153, 0.8143, 0.5]], "relaxed_in": "r²SCAN", "starting_structure": "a calculated one from the Open Quantum Materials Database"}, "ground_state": {"method": "r²SCAN", "program": "dft", "energy_above_hull_meV_per_atom": 0, "band_gap_eV": 0.09, "band_gap_with_spin_orbit_eV": 0.09, "magnetic_order": "ferromagnetic", "kind_of_order_is_decided_in_this_method": false}, "notes_on_the_results": {"notes": ["With 1% less and more volume (steps of 0.01 in ln V), and the shape and atoms relaxed, in the same magnetic order, the pressure changes by +2.29 and −2.20 GPa, which is a bulk modulus of 225 GPa. Each 1% of volume changes a by 0.33%, b by 0.32% and c by 0.35%.", "The r²SCAN gap changes by −14 meV when squeezed and by +14 meV when stretched, so dE/d ln V is 1.39 eV and dE/dP is −6.2 meV per GPa.", "The least direct gap changes by −1 meV when squeezed and by +2 meV when stretched, so its dE/d ln V is 0.16 eV and its dE/dP is −0.7 meV per GPa.", "The integral of the spin density's size, which is 1.21 μB per atom, changes by −0.03% when squeezed and by +0.03% when stretched, so d ln m/d ln V is 0.03. The net moment doesn't change.", "A slope of under 1 eV in the volume is within the method's error, so even its sign is unsure.", "The remaining notes are on the crystal's structure and ground state.", "The magnetic order is undecided, since the lowest states are too close to rank with confidence.", "The gap depends on the order: in r²SCAN and on the same k-points, another state, with opposed spins and no net moment, has a gap that is 0.17 eV wider."]}, "run_times": {"this_property": ["r²SCAN relaxation in a fixed cell, 6 runs (24 atoms, 162 k-points, spin-polarised): from 15 s (2 steps) to 41 s (4 steps) on 16 vCPUs (AMD EPYC), summing to 3.3 min.", "r²SCAN single point with band energies, 3 runs (24 atoms, 162 k-points, spin-polarised): from 31 s (bands at 132 k-points) to 42 s (bands at 131 k-points) on 16 vCPUs (AMD EPYC), summing to 1.9 min.", "Together these used 83 vCPU-minutes."]}}